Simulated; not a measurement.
{"formula": "NiOCl", "space_group": "Pmmn", "property": "band gap", "method": {"name": "HSE06, without phonons or spin–orbit coupling", "program": "dft", "known_error": "In our tests HSE06 and r²SCAN disagreed on which magnets are half-metals, as on Co₂MnSi and Co₂FeSi, and we have no test of one spin's gap against measurement."}, "notes": ["HSE06 exaggerates a metal's splitting of the spins, and can make a half-metal of one that really has no such gap, or no moments.", "The calculation keeps the crystal's symmetry, so it could miss a gap that needs orbitals or charges to order, or atoms to pair.", "The remaining notes are on the crystal's structure and ground state.", "r²SCAN+U+rVV10 can choose the wrong magnetic order, or give one to a crystal that really has none."], "caution": "The crystal's structure or ground state is in some doubt; see the notes after the results.", "values": {"band_gap_eV": 0.0, "gap_of_one_spin_eV": 3.56, "sizes_of_the_largest_moments_within_atomic_spheres_μB": {"Ni": 1.2, "O": 0.16}}, "structure": {"origin_choice": 2, "cell": {"a": 3.115, "b": 3.768, "c": 7.535}, "sites": [["Ni", "2a", 0.25, 0.25, 0.111], ["O", "2b", 0.25, 0.75, 0.0561], ["Cl", "2b", 0.25, 0.75, 0.6705]], "relaxed_in": "r²SCAN+U+rVV10 (U = 2.4 eV on Ni)", "starting_structure": "a guess, made by putting other elements into another crystal's structure, and relaxing or resizing it with learned potentials"}, "ground_state": {"method": "r²SCAN+U+rVV10", "program": "dft", "energy_above_hull_meV_per_atom": 154, "band_gap_eV": 0.0, "magnetic_order": "ferromagnetic"}, "notes_on_the_results": {"notes": ["It is a half-metal in HSE06: the minority spin has a gap of 3.56 eV, with the Fermi level about 0.8 eV above the gap's lower edge.", "In r²SCAN+U+rVV10 it is a half-metal too.", "The remaining notes are on the crystal's structure and ground state.", "The crystal comes out as a metal with its U, which suits insulators: a U favours moments, and an order of charges or orbitals that would open a gap can be missed."]}, "run_times": {"this_property": ["HSE06 single point with band energies, 2 runs (6 atoms, 216 k-points, bands at 10 k-points, spin-polarised): 70 to 89 s each on 16 vCPUs (Intel Xeon).", "PBEsol+U single point, 2 runs (6 atoms, 24 k-points, spin-polarised): 6 s each on 4 vCPUs (Intel Xeon).", "PBEsol+U search for the lowest filling of the orbitals (6 atoms, 24 k-points, spin-polarised, light settings): 6 s on 4 vCPUs (Intel Xeon).", "Together these used 44 vCPU-minutes."]}}